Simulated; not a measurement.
{"formula": "VWC", "space_group": "P3m1", "property": "plasma frequency and Fermi velocity", "method": {"name": "r²SCAN", "program": "The DFT code and BoltzTraP2 26.3.1", "known_error": "In our tests on 28 metals, its plasma frequencies missed the measured ones by 13% in the median and were mostly too high, most of all in the magnets Fe and FeSn, at 1.7 and 2.6 times the measured."}, "notes": ["BoltzTraP2 interpolated the bands from 696 irreducible k-points. The sums over the Fermi surface are at 300 K, without spin–orbit coupling. The plasma frequency is Drude's, unscreened. All electrons are taken to have one mean free path λ, which isn't calculated. Correlations that make electrons heavier are left out."], "values": {"plasma_frequency_eV": 5.51, "rms_fermi_velocity_1e5_m_per_s": 5.47, "resistivity_times_mean_free_path_1e-16_ohm_m2": 9.19, "lowest_plasma_frequency_eV": 5.22, "highest_plasma_frequency_eV": 6.05, "resistivity_times_mean_free_path_along_best_axis_1e-16_ohm_m2": 7.85, "resistivity_times_mean_free_path_along_worst_axis_1e-16_ohm_m2": 10.0}, "structure": {"cell": {"a": 2.968, "c": 4.566}, "sites": [["V", "1a", 0, 0, 0], ["W", "1b", "1/3", "2/3", 0.4934], ["C", "1c", "2/3", "1/3", 0.7646]], "relaxed_in": "r²SCAN", "starting_structure": "a calculated one from the Alexandria database"}, "ground_state": {"method": "r²SCAN", "program": "dft", "energy_above_hull_meV_per_atom": 91, "magnetic_order": "none"}, "notes_on_the_results": {"notes": ["The plasma frequency is 5.22 eV in the ab plane and 6.05 along c, with a root mean square of 5.51. On their own k-mesh, these sums have 0.45 states per eV and atom at the Fermi level.", "The resistivity times λ is 10.0 × 10⁻¹⁶ Ω m² in the ab plane and 7.85 along c, with a harmonic mean of 9.19."]}, "run_times": {"this_property": ["r²SCAN single point with band energies, 3 runs (3 atoms, 1,521 k-points): from 9 s (bands at 244 k-points) to 12 s (bands at 320 k-points) on 4 vCPUs (AMD EPYC), summing to 33 s.", "BoltzTraP2, band interpolation and Boltzmann transport, 2 runs (3 atoms, 3 bands): 7 s (244 irreducible k-points) and 9 s (696 irreducible k-points) on 4 vCPUs (AMD EPYC).", "Together these used 3.3 vCPU-minutes."]}}